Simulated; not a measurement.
{"formula": "SrRh2P4", "space_group": "I4/mmm", "property": "orbital make-up of the electronic states", "method": {"name": "r²SCAN, with Löwdin's projections of the states", "program": "our DFT code", "known_error": "In our tests on 61 crystals, our DFT code and VASP agreed within 0.05 eV on a centre and 1 point on a share nine times in ten, but another choice of orbitals often changes a share by 10 to 60% of itself, and typically moves a centre by 0.1 eV, or by 0.3 for an early metal's d and 0.7 for a metal's p."}, "notes": ["Our DFT code projects the states on free atoms' orbitals, made orthogonal by Löwdin's method, and our own script averages over energy, so counts and shares are approximate.", "A shell's centre is the mean energy of the middle 80% of its filled states, over all its element's atoms, and its marks are the means around their 10% and 90% points. Its count includes its share of the bonds, so a formally empty shell has one too.", "Energies are from the Fermi level, and states are counted down to −12 eV, or −17 for P 3p. A shell may have gaps between its marks, so its centre is a mean and needn't be a level. Weight in a distant band can pull a mark far out, and the centre too.", "Densities of states are of both spins, and are converged to about 5%, except beside narrow peaks and in dips. Those at the Fermi level are averaged over about 0.1 eV, so beside a steep edge they take in its tail.", "The rest of the states lies in shells that aren't named, such as most elements' outer s, or in no orbital, as between the atoms. Most metals' empty p shells aren't projected on, so their neighbours' counts and shares take in part of that weight.", "The empty d shell of Sr is projected on for the shares, and not for the counts.", "The d shell of Sr is wide enough to take in part of the neighbours' states, so its weight at the Fermi level can be too high."], "values": {"filled_shells": {"Rh 4d": {"electrons_per_atom": 8.3, "centre_eV": -3.51, "lower_mark_eV": -6.1, "upper_mark_eV": -1.3}, "P 3p": {"electrons_per_atom": 3.5, "centre_eV": -5.0, "lower_mark_eV": -9.2, "upper_mark_eV": -1.5}}, "states_at_the_fermi_level_per_eV_per_atom": 0.36, "mean_states_per_eV_per_atom_in_ranges_from_the_fermi_level": {"−1.5 to 0 eV": 0.39, "−0.3 to 0 eV": 0.39, "0 to 0.3 eV": 0.39, "0 to 1.5 eV": 0.3}, "shares_at_the_fermi_level_percent": {"Rh 4d": 45, "P 3p": 32, "Sr 4d": 11, "the rest": 12}, "states_at_the_fermi_level_per_eV_per_atom_of_its_element": {"Sr 4d": 0.27, "Rh 4d": 0.57, "P 3p": 0.2}}, "structure": {"cell": {"a": 6.792, "c": 5.569}, "sites": [["Sr", "2a", 0, 0, 0], ["Rh", "4d", 0, 0.5, 0.25], ["P", "8j", 0.2691, 0.5, 0]], "relaxed_in": "r²SCAN", "starting_structure": "a calculated one from the Alexandria database"}, "ground_state": {"method": "r²SCAN", "program": "our DFT code", "energy_above_hull_meV_per_atom": 67, "magnetic_order": "none"}, "notes_on_the_results": {"notes": ["Within 1.5 eV of the Fermi level the density of states, per eV and atom and averaged over about 0.1 eV, is highest (0.52) at −1.00 eV. It stays above half of that from −1.33 to +0.62 eV. Within 1.5 eV of the Fermi level it is lowest (0.13) at +0.85 eV."]}, "run_times": {"this_property": ["Our DFT code, r²SCAN single point with density of states, 2 runs (7 atoms, 8×8×8 k-mesh, 15×15×15 k-mesh for the density of states): 14 to 15 s each on 16 vCPUs (AMD EPYC).", "Of these, the runs added for the analysis of the shells (methods run: r²SCAN) used 4.0 vCPU-minutes.", "Of these, the runs added for the analysis of the Fermi level (methods run: r²SCAN) used 3.7 vCPU-minutes.", "A calculation may also rest on runs that weren't added for it."]}}